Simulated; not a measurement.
{"material": "Pt₃Ga on 4H-SiC(000-1)", "family": "contacts to silicon carbide", "design": {"semiconductor": "4H-SiC", "face": "(000-1)", "contact": "Pt3Ga"}, "name": "Pt₃Ga on 4H-SiC(000-1)", "semiconductor": "4H-SiC", "semiconductor_face": "(000-1)", "contact": "Pt3Ga", "contact_structure": "relaxed from COD 1523390", "contact_space_group": "P4/mbm", "spin": "none, so any magnetic order is left out", "terminating_element": null, "segregated_element": null, "method": "Periodic cells of alternating semiconductor and contact, each with two interfaces and its own orientation of the contact, which takes the strain. The learned potential PET-MAD chose each cell's endings and arrangement. Our DFT code then relaxed all but the semiconductor's middle in r²SCAN (PAW, 480 eV). A barrier joins r²SCAN's Fermi level to the bulk's HSE06 band edges through the electrostatic potential in that middle, with spin–orbit coupling in the valence edge. It is the named face's, and the interface energy is the mean of that face's and the opposite one's. The interface energy is against the bulk semiconductor and the strained contact, whose strain energy is the learned potential's, at the chemical potentials given, which are in the middle of any range that is left free, and against the pure element for any added atoms. That with no reservoir has each cell at the potentials that favour it least, of those that the two crystals allow. A relaxation has settled once its forces are under 0.12 eV/Å and the next step promises under 0.03 eV, or once they are under 0.35 eV/Å and two steps have gained under 0.03 eV.", "check_against_measurements": {"summary": "This method failed its comparison with measurements on such contacts. Against 8 published barriers of cleanly laid or reacted contacts on bare 6H-SiC, it was 0.39 eV off (root mean square), and 0.18 eV too high on average. Seven more, on oxygen-covered 3C-SiC, were 0.71 eV too low. Over all 15, the difference between two contacts was 0.51 eV off, which is worse than the 0.41 eV of predicting none, and had the right sign in only 12 of 23 pairs that differ by 0.2 eV or more. Most compounds, and interface energies, are unchecked. The calculated gaps are 0.11 to 0.14 eV under the measured ones in Hara's thesis (Kyoto University). So these values are this method's, and aren't known to be a real contact's.", "properties": {}}, "notes": ["with one cell, the barrier is that of the arrangement found, and another search could give a different one", "on this polar face the barrier is rough, as the potential's slope in the semiconductor's middle is followed in a straight line to the face", "every interface is clean and at 0 K; the search lets the outer 3 to 4 Å of each crystal mix, which for a reactive metal can take up most or all of the contact, as that may be only 11 Å thick", "the search is short and can miss the lowest arrangement, and the barriers have no image lowering or band bending", "the k-mesh is shifted to leave out the zone's centre, so states at a band's very edge aren't sampled; a negative barrier means that the Fermi level lies in the band, and its size is rough", "VASP supplied the band edges' small steps from the k-mesh to the true extrema, and the spin–orbit shift", "the search could add or remove outer atoms, so the element that meets the contact needn't be the one that usually ends this face"], "electron_barrier_eV": 1.21, "hole_barrier_eV": 1.92, "hse06_band_gap_eV": 3.14, "interface_energy_J_per_m2": 0.28, "interface_energy_with_no_reservoir_J_per_m2": 0.68, "values_are": "means over the cells", "cells_without_a_result": 0, "barrier_standard_error_eV": 0.27, "barrier_standard_error_is": "from the 0.27 eV by which such a contact's cells usually scatter", "chemical_potentials_against_the_elements_eV": {"Si": -0.36, "C": -0.36, "Pt": -0.32, "Ga": -0.96}, "cells": [{"contact_face": "(101)", "contact_strains_percent": [-3.1, -4.2], "area_angstrom2": 49.2, "formula": "C54Ga13Pt40Si60", "electron_barrier_eV": 1.21, "hole_barrier_eV": 1.92, "interface_energy_J_per_m2": 0.28, "rough_electron_barrier_at_the_opposite_face_eV": 2.02, "k_mesh": [6, 4, 1], "largest_force_eV_per_angstrom": 0.095, "relaxation_settled": true, "thickest_mixed_layer_angstrom": 0.0, "contact_atoms": 53, "contact_atoms_over_3.6_angstrom_from_the_semiconductors": 39, "structure_from_the_learned_potential": {"lattice_angstrom": [[4.614, 2.664, 0.0], [-4.614, 7.991, 0.0], [-2.768, 1.401, 40.663]], "species": ["Pt", "Pt", "Pt", "Pt", "Pt", "Ga", "Pt", "Ga", "Ga", "Ga", "Pt", "Pt", "Pt", "Pt", "Pt", "Pt", "Si", "Si", "Si", "Si", "Si", "Si", "C", "C", "C", "C", "C", "C", "Si", "Si", "Si", "Si", "Si", "Si", "C", "C", "C", "C", "C", "C", "Si", "Si", "Si", "Si", "Si", "Si", "C", "C", "C", "C", "C", "C", "Si", "Si", "Si", "Si", "Si", "Si", "C", "C", "C", "C", "C", "C", "Si", "Si", "Si", "Si", "Si", "Si", "C", "C", "C", "C", "C", "C", "Si", "Si", "Si", "Si", "Si", "Si", "C", "C", "C", "C", "C", "C", "Si", "Si", "Si", "Si", "Si", "Si", "C", "C", "C", "C", "C", "C", "Si", "Si", "Si", "Si", "Si", "Si", "C", "C", "C", "C", "C", "C", "Si", "Si", "Si", "Si", "Si", "Si", "C", "C", "C", "C", "C", "C", "Si", "Si", "Si", "Si", "Si", "Si", "Pt", "Pt", "Pt", "Pt", "Pt", "Pt", "Pt", "Pt", "Ga", "Pt", "Pt", "Ga", "Ga", "Pt", "Ga", "Pt", "Pt", "Pt", "Pt", "Ga", "Pt", "Pt", "Ga", "Pt", "Pt", "Pt", "Pt", "Ga", "Pt", "Pt", "Ga", "Pt", "Pt", "Pt", "Pt", "Ga", "Pt"], "cartesian_positions_angstrom": [[-1.485, 9.14, -15.474], [0.621, 2.12, -15.285], [0.83, 4.776, -15.237], [0.593, 7.48, -15.219], [-1.582, 3.645, -15.244], [-1.51, 6.161, -15.216], [-3.592, 7.436, -15.143], [3.025, 3.59, -15.07], [1.573, 0.915, -13.165], [1.52, 6.22, -13.116], [-0.979, 7.685, -12.712], [-0.544, 10.328, -12.714], [1.517, 3.314, -12.709], [-0.978, 2.359, -12.696], [-3.083, 5.974, -12.694], [-0.561, 4.997, -12.684], [-1.492, 7.959, -10.424], [4.561, 2.644, -10.42], [1.548, 2.723, -10.419], [-3.062, 5.388, -10.416], [-1.491, 2.632, -10.409], [-0.054, 5.31, -10.405], [-3.077, 8.882, -9.871], [1.539, 6.218, -9.861], [0.0, 8.881, -9.73], [0.003, 3.554, -9.723], [3.076, 3.553, -9.709], [-1.536, 6.222, -9.704], [-3.076, 8.883, -7.923], [1.539, 6.22, -7.918], [-0.0, 8.882, -7.862], [0.002, 3.555, -7.856], [3.076, 3.554, -7.849], [-1.538, 6.221, -7.847], [-1.548, 9.763, -7.249], [0.011, 1.774, -7.249], [-3.079, 7.119, -7.249], [-1.546, 4.437, -7.247], [0.011, 7.103, -7.247], [1.537, 4.455, -7.248], [-1.543, 9.765, -5.355], [0.007, 1.776, -5.356], [0.007, 7.105, -5.355], [-3.076, 7.113, -5.356], [1.538, 4.449, -5.355], [-1.543, 4.438, -5.354], [0.0, 8.882, -4.722], [1.537, 0.89, -4.712], [1.538, 6.218, -4.712], [-1.537, 6.218, -4.723], [3.076, 3.554, -4.723], [0.001, 3.554, -4.722], [0.0, 8.879, -2.832], [1.538, 0.888, -2.832], [1.538, 6.215, -2.832], [-1.538, 6.215, -2.832], [3.076, 3.552, -2.832], [0.0, 3.552, -2.832], [-3.076, 5.327, -2.209], [-1.538, 7.991, -2.209], [-1.538, 2.664, -2.209], [0.0, 5.327, -2.209], [0.0, 0.0, -2.209], [1.538, 2.664, -2.209], [-3.076, 5.327, -0.315], [-1.538, 7.991, -0.315], [-1.538, 2.664, -0.315], [0.0, 5.327, -0.315], [0.0, 0.0, -0.315], [1.538, 2.664, -0.315], [0.0, 8.879, 0.315], [1.538, 0.888, 0.315], [1.538, 6.215, 0.315], [-1.538, 6.215, 0.315], [3.076, 3.552, 0.315], [0.0, 3.552, 0.315], [0.0, 8.879, 2.203], [1.538, 0.888, 2.203], [1.538, 6.215, 2.203], [-1.538, 6.215, 2.203], [3.076, 3.552, 2.203], [0.0, 3.552, 2.203], [-1.538, 9.767, 2.826], [0.0, 1.776, 2.826], [0.0, 7.103, 2.826], [-3.076, 7.103, 2.826], [1.538, 4.44, 2.826], [-1.538, 4.44, 2.826], [-1.538, 9.767, 4.718], [0.001, 1.775, 4.719], [0.001, 7.103, 4.718], [-3.076, 7.103, 4.718], [1.538, 4.438, 4.718], [-1.537, 4.44, 4.718], [-0.002, 8.88, 5.354], [1.538, 0.885, 5.356], [1.539, 6.212, 5.354], [-1.535, 6.217, 5.354], [3.077, 3.552, 5.356], [-0.002, 3.552, 5.356], [-1.534, 6.214, 7.235], [-0.005, 8.879, 7.236], [1.538, 6.207, 7.236], [-0.005, 3.551, 7.238], [3.078, 3.549, 7.238], [-3.078, 8.872, 7.238], [-3.075, 5.324, 7.838], [1.536, 2.66, 7.851], [-1.54, 7.988, 7.882], [-0.0, 5.324, 7.886], [-1.538, 2.658, 7.883], [-0.002, -0.003, 7.885], [-3.07, 5.324, 9.703], [1.537, 2.659, 9.722], [-1.54, 7.985, 9.777], [-1.536, 2.658, 9.78], [0.002, 5.326, 9.785], [-4.614, 7.986, 9.782], [0.012, 8.863, 10.375], [1.545, 6.228, 10.382], [-1.549, 6.205, 10.394], [1.537, 0.894, 10.397], [3.064, 3.54, 10.398], [0.007, 3.543, 10.403], [0.316, 8.665, 12.216], [1.553, 6.578, 12.234], [1.521, 1.215, 12.256], [-1.832, 6.054, 12.258], [0.311, 3.363, 12.254], [2.776, 3.395, 12.26], [-1.241, 9.559, 13.673], [-3.14, 7.422, 13.737], [1.515, 4.831, 13.703], [-1.211, 4.257, 13.733], [-0.317, 6.937, 13.736], [-0.322, 1.611, 13.746], [0.725, 3.425, 15.883], [0.336, 8.707, 16.026], [-1.651, 7.003, 15.961], [0.816, 0.692, 16.096], [0.887, 6.111, 16.111], [3.115, 5.011, 16.113], [2.914, 2.181, 16.128], [-2.377, 6.111, 18.099], [0.201, 4.71, 18.159], [-1.956, 8.783, 18.274], [0.303, 2.117, 18.382], [2.547, 3.508, 18.257], [-2.02, 3.509, 18.376], [0.218, 10.142, 18.495], [0.126, 7.161, 18.624], [-1.064, 5.181, 20.408], [-1.191, 2.144, 20.568], [-3.569, 6.138, 20.722], [-3.531, 8.816, 20.696], [-1.261, 10.212, 20.67], [1.012, 3.534, 20.736], [-1.26, 7.607, 20.845], [1.416, 6.181, 21.007], [-0.944, 3.569, 22.768], [1.724, 2.132, 22.931], [-0.522, 6.22, 23.011], [-2.877, 7.511, 23.083], [-0.617, 8.928, 23.076], [-0.557, 0.944, 23.022], [1.666, 7.62, 23.158], [1.541, 4.556, 23.307]]}, "structure_relaxed_in_r2scan": {"lattice_angstrom": [[4.614, 2.664, 0.0], [-4.614, 7.991, 0.0], [-2.718, 1.489, 40.688]], "species": ["Pt", "Pt", "Pt", "Pt", "Pt", "Ga", "Pt", "Ga", "Ga", "Ga", "Pt", "Pt", "Pt", "Pt", "Pt", "Pt", "Si", "Si", "Si", "Si", "Si", "Si", "C", "C", "C", "C", "C", "C", "Si", "Si", "Si", "Si", "Si", "Si", "C", "C", "C", "C", "C", "C", "Si", "Si", "Si", "Si", "Si", "Si", "C", "C", "C", "C", "C", "C", "Si", "Si", "Si", "Si", "Si", "Si", "C", "C", "C", "C", "C", "C", "Si", "Si", "Si", "Si", "Si", "Si", "C", "C", "C", "C", "C", "C", "Si", "Si", "Si", "Si", "Si", "Si", "C", "C", "C", "C", "C", "C", "Si", "Si", "Si", "Si", "Si", "Si", "C", "C", "C", "C", "C", "C", "Si", "Si", "Si", "Si", "Si", "Si", "C", "C", "C", "C", "C", "C", "Si", "Si", "Si", "Si", "Si", "Si", "C", "C", "C", "C", "C", "C", "Si", "Si", "Si", "Si", "Si", "Si", "Pt", "Pt", "Pt", "Pt", "Pt", "Pt", "Pt", "Pt", "Ga", "Pt", "Pt", "Ga", "Ga", "Pt", "Ga", "Pt", "Pt", "Pt", "Pt", "Ga", "Pt", "Pt", "Ga", "Pt", "Pt", "Pt", "Pt", "Ga", "Pt", "Pt", "Ga", "Pt", "Pt", "Pt", "Pt", "Ga", "Pt"], "cartesian_positions_angstrom": [[-1.508, 9.119, -15.54], [0.606, 2.118, -15.3], [0.9, 4.755, -15.204], [0.585, 7.47, -15.236], [-1.559, 3.708, -15.292], [-1.522, 6.19, -15.179], [-3.615, 7.426, -15.115], [3.048, 3.56, -15.037], [1.564, 0.91, -13.145], [1.516, 6.223, -13.118], [-0.986, 7.695, -12.702], [-0.555, 10.336, -12.708], [1.521, 3.302, -12.705], [-0.987, 2.373, -12.699], [-3.077, 5.968, -12.678], [-0.564, 5.0, -12.682], [-1.498, 7.959, -10.422], [4.566, 2.653, -10.415], [1.548, 2.72, -10.418], [-3.062, 5.38, -10.406], [-1.495, 2.632, -10.416], [-0.05, 5.311, -10.405], [-3.075, 8.883, -9.864], [1.539, 6.215, -9.858], [0.0, 8.884, -9.734], [0.002, 3.554, -9.725], [3.076, 3.554, -9.708], [-1.535, 6.222, -9.702], [-3.076, 8.881, -7.916], [1.54, 6.216, -7.913], [0.0, 8.882, -7.86], [0.001, 3.553, -7.856], [3.076, 3.553, -7.852], [-1.536, 6.218, -7.848], [-1.545, 9.762, -7.246], [0.009, 1.773, -7.244], [-3.077, 7.115, -7.246], [-1.544, 4.436, -7.244], [0.011, 7.102, -7.244], [1.538, 4.45, -7.243], [-1.542, 9.764, -5.354], [0.007, 1.773, -5.354], [0.007, 7.102, -5.353], [-3.077, 7.111, -5.354], [1.538, 4.446, -5.353], [-1.542, 4.437, -5.353], [0.0, 8.88, -4.72], [1.539, 0.889, -4.711], [1.539, 6.216, -4.711], [-1.537, 6.217, -4.721], [3.077, 3.552, -4.72], [0.001, 3.552, -4.719], [0.0, 8.879, -2.832], [1.538, 0.888, -2.832], [1.538, 6.215, -2.832], [-1.538, 6.215, -2.832], [3.076, 3.552, -2.832], [0.0, 3.552, -2.832], [-3.076, 5.327, -2.209], [-1.538, 7.991, -2.209], [-1.538, 2.664, -2.209], [0.0, 5.327, -2.209], [0.0, 0.0, -2.209], [1.538, 2.664, -2.209], [-3.076, 5.327, -0.315], [-1.538, 7.991, -0.315], [-1.538, 2.664, -0.315], [0.0, 5.327, -0.315], [0.0, 0.0, -0.315], [1.538, 2.664, -0.315], [0.0, 8.879, 0.315], [1.538, 0.888, 0.315], [1.538, 6.215, 0.315], [-1.538, 6.215, 0.315], [3.076, 3.552, 0.315], [0.0, 3.552, 0.315], [0.0, 8.879, 2.203], [1.538, 0.888, 2.203], [1.538, 6.215, 2.203], [-1.538, 6.215, 2.203], [3.076, 3.552, 2.203], [0.0, 3.552, 2.203], [-1.538, 9.767, 2.826], [0.0, 1.776, 2.826], [0.0, 7.103, 2.826], [-3.076, 7.103, 2.826], [1.538, 4.44, 2.826], [-1.538, 4.44, 2.826], [-1.538, 9.767, 4.718], [0.002, 1.776, 4.719], [0.004, 7.103, 4.718], [-3.074, 7.102, 4.718], [1.539, 4.438, 4.718], [-1.536, 4.439, 4.718], [-0.001, 8.88, 5.352], [1.539, 0.884, 5.354], [1.541, 6.211, 5.353], [-1.532, 6.216, 5.351], [3.08, 3.552, 5.354], [0.0, 3.552, 5.355], [-1.528, 6.215, 7.236], [-0.0, 8.879, 7.238], [1.542, 6.208, 7.239], [-0.0, 3.551, 7.241], [3.082, 3.551, 7.24], [-3.073, 8.872, 7.24], [-3.07, 5.326, 7.834], [1.541, 2.661, 7.846], [-1.534, 7.988, 7.878], [0.004, 5.325, 7.882], [-1.533, 2.659, 7.879], [0.003, -0.003, 7.881], [-3.064, 5.323, 9.702], [1.542, 2.659, 9.72], [-1.532, 7.985, 9.781], [-1.532, 2.656, 9.784], [0.006, 5.325, 9.79], [-4.609, 7.987, 9.787], [0.022, 8.865, 10.374], [1.551, 6.225, 10.379], [-1.543, 6.208, 10.393], [1.546, 0.893, 10.391], [3.069, 3.538, 10.399], [0.011, 3.542, 10.398], [0.342, 8.66, 12.212], [1.578, 6.585, 12.228], [1.541, 1.232, 12.248], [-1.84, 6.05, 12.258], [0.333, 3.346, 12.248], [2.771, 3.383, 12.262], [-1.216, 9.545, 13.676], [-3.134, 7.446, 13.762], [1.539, 4.842, 13.715], [-1.172, 4.251, 13.727], [-0.303, 6.921, 13.717], [-0.319, 1.59, 13.742], [0.667, 3.414, 15.866], [0.319, 8.677, 15.997], [-1.66, 6.961, 15.931], [0.759, 0.669, 16.143], [0.872, 6.091, 16.111], [3.094, 4.961, 16.095], [2.861, 2.121, 16.109], [-2.389, 6.109, 18.072], [0.17, 4.688, 18.129], [-1.977, 8.779, 18.302], [0.281, 2.074, 18.441], [2.494, 3.5, 18.193], [-2.038, 3.501, 18.347], [0.206, 10.122, 18.49], [0.121, 7.157, 18.616], [-1.049, 5.194, 20.378], [-1.185, 2.182, 20.558], [-3.555, 6.172, 20.736], [-3.452, 8.849, 20.795], [-1.217, 10.299, 20.63], [1.042, 3.572, 20.731], [-1.236, 7.625, 20.815], [1.414, 6.221, 21.017], [-0.943, 3.581, 22.738], [1.7, 2.168, 22.963], [-0.569, 6.235, 22.99], [-2.937, 7.472, 23.176], [-0.701, 8.936, 23.018], [-0.6, 0.946, 23.04], [1.646, 7.607, 23.184], [1.518, 4.609, 23.34]]}}], "notes_on_the_results": {"notes": ["the search could add or remove atoms at the chemical potentials given, as if from a reservoir, and the interface energy includes what that gained; had the two crystals been their only source, with pure elements left over, the same cells would give 0.68 J/m², or less if those elements reacted in turn"]}, "run_times": ["structure search with the learned potential PET-MAD (167 atoms): 800 s on 16 vCPUs (Intel Xeon).", "r²SCAN relaxation in our DFT code (167 atoms): 204 s on 16 vCPUs (AMD EPYC).", "r²SCAN single point in our DFT code (167 atoms): 2,135 s on 16 vCPUs (Intel Xeon)."]}